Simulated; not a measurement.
{"formula": "Tl2Cu2SnS4", "space_group": "Ibam", "property": "relaxed structure and ground state", "method": {"name": "HSEsol", "program": "dft", "in_general": "The crystal is relaxed with density functional theory in a plane-wave PAW code, using HSEsol, a hybrid of PBEsol with a quarter of exact exchange at short range, with spin. DFT starts from a learned potential's guess (PET-MAD or PET-OMat) where that lies near the starting structure, and from the starting structure too where the guess goes far. A few collinear magnetic orders are tried wherever a moment survives, and the relaxation keeps the starting symmetry unless such an order lowers it. All this is at 0 K, for perfectly ordered crystals, without zero-point energy, spin–orbit coupling, a Hubbard U or long-range dispersion forces. Here r²SCAN relaxes each crystal first and searches its magnetic orders. HSEsol then relaxes it again on a coarser k-mesh, and its energy is corrected to the usual mesh by the change that r²SCAN shows between the two. In HSE06, where we tested it, that leaves an error of about 2 meV per atom in an insulator, and up to 20 in a metal. Where both functionals give a crystal no moments and a gap of over 0.15 eV, and r²SCAN shows that the coarser mesh displaces its structure, that is corrected in the same way.", "caveats": ["Spin–orbit coupling, which is left out, may narrow or close this gap. In our tests on 202 insulators with thallium, pooled over methods from PBE and r²SCAN to hybrids and G₀W₀, it took 0.15 eV off the gap in the median, and up to 1.0.", "HSEsol keeps HSE06's screening length, which HSE06's authors chose partly by its agreement with 13 solids' measured band gaps, and this crystal may have been among them."]}, "structure": {"cell": {"a": 5.282, "b": 11.288, "c": 13.392}, "sites": [["Tl", "8j", 0.2377, 0.3786, 0], ["Cu", "8g", 0, 0.2748, 0.25], ["Sn", "4a", 0, 0, 0.25], ["S", "16k", 0.2319, 0.1296, 0.1427]], "relaxed_in": "HSEsol", "starting_structure": "a measured one from the Crystallography Open Database", "before_relaxation": {"space_group": "Ibam", "cell": {"a": 5.379, "b": 11.268, "c": 13.413}, "sites": [["Tl", "8j", 0.2345, 0.3784, 0], ["Cu", "8g", 0, 0.2809, 0.25], ["Sn", "4a", 0, 0, 0.25], ["S", "16k", 0.2309, 0.1283, 0.1415]]}}, "values": {"volume_Å3_per_atom": 22.18, "density_g_per_cm3": 6.51, "formation_energy_eV_per_atom": -0.401, "band_gap_eV": 0.98, "least_direct_gap_eV": 1.62, "magnetic_order": "none"}, "measured": ["Measured at 175 K: a = 5.379 Å, b = 11.268 Å and c = 13.413 Å (McGuire et al., Chemistry of Materials, 2005; COD 4000522). The relaxed volume is 1.8% smaller. In the measured cell, the relaxed fractional coordinates put every atom within 0.07 Å of its measured place."], "notes_on_the_results": {"notes": ["Relaxed Tl₂Cu₂SnS₄: space group Ibam, 18 atoms in the primitive cell, 22.18 Å³ per atom, 6.51 g/cm³", "Neighbours: Tl has 8 S at 3.24 to 3.42 Å and 1 Tl at 3.72 Å [TlS₈ cube]. Cu has 4 S (2 at 2.29 and 2 at 2.50 Å) and 2 Cu at 2.70 Å [CuS₄ tetrahedron, angles 98 to 124°]. Sn has 4 S at 2.39 Å [SnS₄ tetrahedron, angles 104 to 118°]. S has 2 Cu at 2.29 and 2.50 Å, 1 Sn at 2.39 Å and 4 Tl at 3.24 to 3.42 Å. The shortest Cu–Sn distance is 3.10 Å, Tl–Cu 3.76 Å and Tl–Sn 3.87 Å.", "Formation energy: −0.401 eV per atom, from hcp Tl (space group P6_3/mmc), fcc Cu (space group Fm-3m), grey Sn (space group Fd-3m) and orthorhombic S₈ (space group Fddd).", "Magnetism: no moments. No lower state with moments came from a search in r²SCAN, or from a start with high spins in HSEsol.", "r²SCAN had relaxed the crystal to 23.01 Å³ per atom.", "Band gap (HSEsol): 0.98 eV, indirect, from a point near k = (0.36, 0, 0) to Γ. The least direct gap is 1.62 eV, at a point near k = (0.36, 0, 0). Spin–orbit coupling, which is left out, may narrow or close this gap. In our tests on 202 insulators with thallium, pooled over methods from PBE and r²SCAN to hybrids and G₀W₀, it took 0.15 eV off the gap in the median, and up to 1.0. On this structure r²SCAN's gap is 0.47 eV, and its least direct gap is 0.90 eV. Here k is in the reciprocal axes of the conventional cell."]}, "run_times": {"this_calculation": ["r²SCAN single point, 3 runs (18 atoms): from 14 s (24 k-points) to 33 s (192 k-points) on 4 vCPUs (Intel Xeon), summing to 62 s.", "r²SCAN single point (18 atoms, 192 k-points): 9 s on 16 vCPUs (AMD EPYC).", "r²SCAN relaxation, 2 runs (18 atoms): 22 s (135 k-points, 2 steps) and 2.5 min (72 k-points, 8 steps) on 4 vCPUs.", "HSEsol single point, 5 runs (18 atoms): from 80 s (24 k-points) to 6.0 min (24 k-points, spin-polarised) on 16 vCPUs, summing to 16 min.", "PBEsol+U single point (18 atoms, 16 k-points, spin-polarised): 21 s on 4 vCPUs (Intel Xeon Platinum 8375C).", "HSEsol relaxation (18 atoms, 24 k-points, 6 steps): 6.0 min on 16 vCPUs (AMD EPYC).", "r²SCAN single point with band energies, 2 runs (18 atoms, 72 k-points): 8 s (bands at 25 k-points) and 9 s (bands at 74 k-points) on 16 vCPUs (AMD EPYC).", "HSEsol single point with band energies (18 atoms, 45 k-points, bands at 3 k-points): 2.1 min on 16 vCPUs (AMD EPYC).", "Together these used 6.8 vCPU-hours."]}}